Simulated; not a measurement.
{"formula": "CdGa4As4Se", "space_group": "R3m", "property": "point defect", "of": {"defect": "Ga on Cd's site"}, "method": {"name": "r²SCAN supercell at one k-point, searched from several starting structures in PBEsol, corrected for its size, and set against HSE06's band edges", "program": "VASP 6.6.1, with our DFT code for the band edges and the permittivity, and pydefect 0.10.1 for the correction"}, "notes": ["Charges from +1 to −1 were calculated, in a supercell of 70 atoms whose images lie 10.7 Å apart. There, at one mean-value k-point, away from Γ, VASP relaxed twelve defect structures with PBEsol, and then, with r²SCAN, the best at each charge that the defect held. A relaxation stops, often at its first step in the second functional, once it is predicted to gain under 4 meV more in the first or 8 meV in the second, and that gain is counted. One that runs out of steps may have up to 50 meV left. The size correction (after Kumagai and Oba) uses a static permittivity of 13.3 to 13.4 by axis.", "Only the nearest neighbours are listed, so longer bonds may be left out."], "values": {"host_band_gap_eV": 1.11, "stable_charges": [1, 0], "transition_levels": [{"charges": "+1/0", "above_valence_band_eV": 1.11, "below_conduction_band_eV": 0.0, "kind": "shallow donor"}], "formation_energy_with_fermi_level_at_valence_band_top_eV": {"+1": -0.61, "0": 0.49, "-1": 2.37}, "formation_energy_with_fermi_level_in_mid_gap_eV": -0.06, "growth_for_these_energies": {"favours_the_defect": "most", "chemical_potentials_from_elements_at_0_K_eV": {"Ga": 0.0, "Cd": -0.14}, "in_equilibrium_with": ["the phases into which the crystal would decompose, in its place", "solid CdSe from the Materials Project", "solid GaSe from the Materials Project"]}, "opposite_growth": {"chemical_potentials_from_elements_at_0_K_eV": {"Ga": -0.8, "Cd": -0.23}, "in_equilibrium_with": ["the phases into which the crystal would decompose, in its place", "solid GaAs from the Materials Project", "solid Cd₃As₂ from the Materials Project", "solid CdAs₂ from the Materials Project"], "adds_to_formation_energy_eV": 0.71}}, "structure": {"cell": {"a": 4.042, "c": 50.452}, "sites": [["Cd", "3a", 0, 0, 0], ["Ga", "3a", 0, 0, 0.1964], ["Ga", "3a", 0, 0, 0.4004], ["Ga", "3a", 0, 0, 0.5941], ["Ga", "3a", 0, 0, 0.7984], ["As", "3a", 0, 0, 0.0513], ["As", "3a", 0, 0, 0.2453], ["As", "3a", 0, 0, 0.4493], ["As", "3a", 0, 0, 0.8473], ["Se", "3a", 0, 0, 0.6422]], "relaxed_in": "r²SCAN", "starting_structure": "a calculated one from the Materials Project"}, "ground_state": {"method": "r²SCAN", "program": "our DFT code", "energy_above_hull_meV_per_atom": 24, "magnetic_order": "none"}, "notes_on_the_results": {"notes": ["Aligned by the mean electrostatic potential, HSE06's valence-band top lies 0.16 eV below r²SCAN's, and its conduction-band bottom 0.22 eV above r²SCAN's, whose gap is 0.73 eV with the supercell's settings. Unless it is said below, a deep level stays put while those edges move, so its depth changes by that edge's shift.", "The level (+1/0) is shallow: no deeper state of its electron was found by a search that began in PBEsol, and a hydrogen-like model with a calculated band mass of 0.072 free-electron masses binds it by under 0.01 eV. No negative state was found to be stable in the gap (though the crossing (+1/−1) lies only 0.38 eV inside the conduction band).", "At a charge of +1, it has 3 Se at 2.44 Å and 1 As at 2.50 Å, where Cd had 1 As at 2.59 Å and 3 Se at 2.64 Å.", "At a charge of −1 it or the atoms near it can rearrange, but the best such structure that was found misses being stable by 0.76 eV where it comes nearest: it has 1 As at 2.60 Å, 2 Se at 2.61 Å, 2 Cd at 2.97 to 3.00 Å and 1 Ga at 3.16 Å, where Cd had 1 As at 2.59 Å and 3 Se at 2.64 Å (of which 1 Se is now 3.62 Å away), and lies 1.4 Å off the site.", "These energies put the crystal 24 meV per atom above its competing phases of other formulas, which is within the functional's error, so it is taken as level with them, which narrows the chemical potentials' range or fixes them.", "With the Fermi level less than 0.61 eV above the valence-band top its energy is below zero, so it would form until it had pushed the Fermi level back.", "The remaining notes are on the crystal's structure and ground state.", "At its size, the gap in r²SCAN is typically 20 to 40% too narrow, by our tests, and can be under half the real one."], "on_the_method": {"known_error": "This sort of defect wasn't checked systematically, but donors' levels deeper than 0.1 eV were 0.4 eV from measured ones on average, and anion vacancies' 0.6 eV; formation energies were 0.5 eV off for Schottky and Frenkel pairs, nearly all in halides, and a like calculation of neutral oxygen vacancies was 0.8 eV off."}}, "run_times": {"this_property": ["Our DFT code, r²SCAN single point (10 atoms, 49 k-points): 10 s on 4 vCPUs (AMD EPYC).", "Our DFT code, HSE06 single point with band energies (10 atoms, 100 k-points, bands at 1 k-point): 60 min on 16 vCPUs (AMD EPYC).", "Our DFT code, r²SCAN single point with band energies (10 atoms, 100 k-points, bands at 4 k-points): 12 s on 4 vCPUs (AMD EPYC).", "Our DFT code, r²SCAN DFPT Γ-point phonons, permittivity and Born charges with their ground state (10 atoms, 196 k-points, further k-points of its own for the field's response): 2.5 min on 16 vCPUs (AMD EPYC).", "pydefect, finite-size charge corrections, 11 runs: 2 to 3 s each on 4 vCPUs (AMD EPYC), summing to 28 s.", "Its runs, timed or not, include those on the perfect crystal, and any on an element, but not those behind its hull of competing phases."]}}